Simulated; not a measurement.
{"formula": "Pd2ZnAl2", "space_group": "P4/mbm", "property": "Bader charges", "method": {"name": "r²SCAN, with Bader's analysis of the density", "program": "our DFT code", "known_error": "In our tests on over 100 crystals, our DFT code's and VASP's mean charges of an element differed by 0.01 e in the median, and by about 0.3 e at most, in perchlorates, where our DFT code's match a calculation with all the electrons."}, "notes": ["A Bader charge is not an oxidation state: in a salt it's usually smaller, and in an alloy it also counts how the atoms share the space.", "Our own script averages the atoms' charges, and gives any maximum of the density on a bond between two like atoms of a non-metal or metalloid to those atoms.", "Electrons between the atoms, as in an electride, count as an atom's unless the density has a maximum there."], "values": {"mean_charges_e": {"Pd": -1.94, "Zn": 0.28, "Al": 1.8}, "mean_basin_volumes_Å3": {"Pd": 23.2, "Zn": 14.7, "Al": 7.1}}, "structure": {"cell": {"a": 7.026, "c": 3.055}, "sites": [["Pd", "4g", 0.1506, 0.6506, 0], ["Zn", "2a", 0, 0, 0], ["Al", "4h", 0.3533, 0.8533, 0.5]], "relaxed_in": "r²SCAN", "starting_structure": "a calculated one from the Alexandria database"}, "ground_state": {"method": "r²SCAN", "program": "our DFT code", "energy_above_hull_meV_per_atom": 92, "magnetic_order": "none"}, "run_times": {"this_property": ["Our DFT code, r²SCAN single point with Bader charges (10 atoms, 550 k-points): 28 s on 4 vCPUs (AMD EPYC)."]}}